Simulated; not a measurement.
{"formula": "Tl2O3", "space_group": "Ia-3", "property": "relaxed structure and ground state", "method": {"name": "AM05", "program": "VASP 6.6.1", "in_general": "The crystal is relaxed with density functional theory in VASP, a plane-wave PAW code, using AM05, a GGA functional, with spin. DFT starts from a learned potential's guess (PET-MAD or PET-OMat) where that lies near the starting structure, and from the starting structure too where the guess goes far. A few collinear magnetic orders are tried wherever a moment survives, and the relaxation keeps the starting symmetry unless such an order lowers it. All this is at 0 K, for perfectly ordered crystals, without zero-point energy, spin–orbit coupling, a Hubbard U or long-range dispersion forces. VASP gives the energies, forces and stresses, and our own optimiser moves the atoms and the cell, with the stress corrected for the finite cutoff."}, "structure": {"cell": {"a": 10.625}, "sites": [["Tl", "8a", 0, 0, 0], ["Tl", "24d", 0.2837, 0, 0.25], ["O", "48e", 0.0957, 0.1381, 0.6334]], "relaxed_in": "AM05", "starting_structure": "a measured one from the Crystallography Open Database", "before_relaxation": {"space_group": "Ia-3", "cell": {"a": 10.536}, "sites": [["Tl", "8a", 0, 0, 0], ["Tl", "24d", 0.2843, 0, 0.25], ["O", "48e", 0.1069, 0.1482, 0.6397]]}}, "values": {"volume_Å3_per_atom": 14.99, "density_g_per_cm3": 10.12, "band_gap_eV": 0.0, "magnetic_order": "none"}, "measured": ["Measured at an unlisted temperature: a = 10.536 Å (Berastegui et al., Solid State Sciences 6, 433, 2004; COD 1535188). The relaxed volume is 2.6% larger. In the measured cell, the relaxed fractional coordinates put every atom within 0.18 Å of its measured place. One Tl atom's 6 nearest O in the measured crystal lie at a mean of 2.42 Å, and in the relaxed one the same atoms lie at a mean of 2.28 Å. Either the calculation or the measurement may be at fault, since published coordinates are often much less sure than the cell."], "notes_on_the_results": {"notes": ["Relaxed Tl₂O₃: space group Ia-3, 40 atoms in the primitive cell, 14.99 Å³ per atom, 10.12 g/cm³", "Neighbours: Tl1 has 6 O at 2.28 Å [TlO₆ octahedron, angles 81 to 99°]. Tl2 has 6 O (2 at 2.24, 2 at 2.31 and 2 at 2.32 Å). O has 4 Tl at 2.24 to 2.32 Å. The shortest Tl–Tl distance is 3.51 Å.", "DFT ends in this structure both from the starting structure and from a learned potential's guess.", "Elemental O couldn't be calculated in AM05, so there is no formation energy.", "Magnetism: no moments survive from a start with parallel spins.", "Band gap (AM05): none, or under 0.05 eV, as the valence and conduction bands touch or nearly do. The density of states at the Fermi level, averaged over about 0.1 eV, is 0.08 per eV per atom."]}, "run_times": {"this_calculation": ["The learned potential PET-MAD, first guess at the structure, which DFT may not use (40 atoms): 13 s on 4 vCPUs (Intel Xeon).", "VASP, AM05 single point, 3 runs (40 atoms): from 1.9 min (2×2×2 k-mesh, spin-polarised, light settings) to 3.4 min (5×5×5 k-mesh) on 32 vCPUs, summing to 8.1 min.", "The learned potential PET-OMat, finite-difference Hessian to precondition DFT's relaxation, 2 runs (40 atoms): 9 to 10 s each on 4 vCPUs (AMD EPYC).", "VASP, AM05 relaxation, 2 runs (40 atoms): 8.8 min (32 k-points, 3 steps) and 21 min (3×3×3 k-mesh, 5 steps) on 32 vCPUs (AMD EPYC).", "VASP, AM05 single point with band energies (40 atoms, 5×5×5 k-mesh, bands at 21 k-points): 9.8 min on 32 vCPUs (AMD EPYC).", "Together these used 25 vCPU-hours."]}}